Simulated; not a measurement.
{"formula": "ZnSnP2", "space_group": "I-42d", "property": "point defect", "of": {"defect": "interstitial H"}, "method": {"name": "HSE06 supercell at one k-point, with the atoms held where r²SCAN left them after a search in PBEsol, and corrected for its size", "program": "VASP 6.6.1, with our DFT code for the band gap and the permittivities, and pydefect 0.10.1 for the correction", "known_error": "This sort of defect wasn't checked systematically, but donors' levels deeper than 0.1 eV were 0.3 eV from measured ones on average, and anion vacancies' 0.5 eV."}, "notes": ["Charges from +1 to −1 were calculated, in a supercell of 48 atoms whose images lie 10.6 Å apart. There, at one mean-value k-point, away from Γ, VASP relaxed nine defect structures with PBEsol, and then, with r²SCAN, the best at each charge that the defect held. A relaxation stops, often at its first step in the second functional, once it is predicted to gain under 4 meV more in the first or 8 meV in the second, and that gain is counted. One that runs out of steps may have up to 50 meV left. The size correction (after Kumagai and Oba) uses a static permittivity of 12.7 to 13.0 by axis.", "Only its likeliest places were calculated, so a lower one may have been missed. Only the nearest neighbours are listed, so longer bonds may be left out.", "The remaining notes are on the crystal's structure and ground state.", "The gap in r²SCAN is typically 20 to 30% too narrow, by our tests."], "values": {"host_band_gap_eV": 1.67, "stable_charges": [1, -1], "transition_levels": [{"charges": "+1/-1", "above_valence_band_eV": 1.2, "below_conduction_band_eV": 0.47}]}, "structure": {"cell": {"a": 5.65, "c": 11.325}, "sites": [["Zn", "4a", 0, 0, 0], ["Sn", "4b", 0, 0, 0.5], ["P", "8d", 0.2283, 0.25, 0.125]], "relaxed_in": "r²SCAN", "starting_structure": "a calculated one from the Materials Project"}, "ground_state": {"method": "r²SCAN", "program": "our DFT code", "energy_above_hull_meV_per_atom": 0, "magnetic_order": "none"}, "notes_on_the_results": {"notes": ["VASP then ran HSE06 on three of the defect's structures and on the perfect cell, with the atoms held. Those are the states that were stable in r²SCAN or might become so, and the hybrid hasn't tested any other charge. The valence-band top is the perfect cell's highest level, moved by r²SCAN's step from its k-point to the true top, and the gap of 1.7 eV is HSE06's by our DFT code. These values leave out spin–orbit coupling, which narrows the ground state's gap by 0.02 eV.", "As the Fermi level rises through the gap, the defect's charge goes from +1 to −1. (+1/−1) lies 1.20 eV above the valence-band top and 0.47 eV below the conduction-band bottom. It takes more than one electron at once (negative U), and there the charge 0 lies 0.41 eV higher.", "Counting from the valence-band top, the study from r²SCAN's energies, in the same gap, has (+1/−1) at 1.14 eV.", "At a charge of +1, it has 1 P at 1.42 Å. At a charge of −1, it has 1 P at 1.42 Å, and one P atom has moved 0.7 Å towards it."]}, "run_times": {"this_property": ["Our DFT code, r²SCAN single point (8 atoms, 75 k-points): 4 s on 4 vCPUs (AMD EPYC 9R45).", "Our DFT code, HSE06 single point with band energies (8 atoms, 75 k-points, bands at 2 k-points): 29 s on 16 vCPUs (AMD EPYC).", "Our DFT code, r²SCAN single point with band energies (8 atoms, 5×5×5 k-mesh, bands at 4 k-points): 10 s on 4 vCPUs (AMD EPYC).", "Our DFT code, r²SCAN DFPT Γ-point phonons, permittivity and Born charges with their ground state (8 atoms, 147 k-points, 8×8×8 k-mesh for the density and further k-points of its own for the field's response): 30 s on 16 vCPUs (AMD EPYC).", "pydefect, finite-size charge corrections, 11 runs: 2 to 3 s each on 4 vCPUs, summing to 24 s.", "Its runs, timed or not, include those on the perfect crystal, and the semilocal search for the defect's structures."]}}